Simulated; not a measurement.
{"formula": "IrSe2F", "space_group": "P3m1", "property": "spin–orbit splittings at the band edges", "method": {"name": "r²SCAN with spin–orbit coupling", "program": "dft", "known_error": "In our tests on 11 semiconductors with no atom heavier than tellurium, r²SCAN's split-off energies were typically 5% under the measured ones (in Carrier and Wei, arXiv:cond-mat/0403409), while its gaps are usually too narrow, and its spin splittings have had only one test against measurement (Sakano et al., arXiv:1205.3005)."}, "notes": ["The bands, and so the gap, were made self-consistent with spin–orbit coupling, with no atom moved.", "Coordinates of k are in the reciprocal axes of the conventional cell.", "The remaining notes are on the crystal's structure and ground state.", "In our tests on compounds of Rh, Ir, Pd, Pt or Au with oxygen or a halogen, the gap in r²SCAN+rVV10 was typically 30 to 50% narrower than HSE06's, which may itself be too wide.", "With spin–orbit coupling a gap in r²SCAN+rVV10 is usually too narrow, so it needn't be nearer the real one than the gap without."], "values": {"r²SCAN_gap_without_the_coupling_eV": 1.31, "r²SCAN_gap_with_the_coupling_eV": 1.05, "valence_top_at": "near k = (0.1, 0.1, 0)", "conduction_bottom_at": "H", "valence_spin_splitting_meV": 79, "conduction_spin_splitting_meV": 300}, "structure": {"cell": {"a": 3.787, "c": 6.425}, "sites": [["Ir", "1a", 0, 0, 0], ["Se", "1b", "1/3", "2/3", 0.1526], ["Se", "1c", "2/3", "1/3", 0.791], ["F", "1b", "1/3", "2/3", 0.4328]], "relaxed_in": "r²SCAN+rVV10", "starting_structure": "a calculated one from the Alexandria database"}, "ground_state": {"method": "r²SCAN+rVV10", "program": "dft", "energy_above_hull_meV_per_atom": 139, "magnetic_order": "none"}, "notes_on_the_results": {"notes": ["Without the coupling, neither edge is a threefold level that lies clear of the other bands, so no split-off energy is given.", "Spins at the valence edge: the band's two branches lie 79 meV apart. The edge is a valley away from the k-points at which time reversal makes them meet, so it has no linear coefficient.", "Spins at the conduction edge: the band's two branches lie 303 meV apart, with their spins along [0 0 1]. The edge is a valley away from the k-points at which time reversal makes them meet, so it has no linear coefficient."]}, "run_times": {"this_property": ["r²SCAN single point, 2 runs (4 atoms): 5 s (144 k-points) and 9 s (576 k-points) on 4 vCPUs (AMD EPYC).", "r²SCAN single point with band energies, 4 runs (4 atoms, 144 k-points): from 6 s (bands at 21 k-points) to 12 s (bands at 127 k-points) on 4 vCPUs (AMD EPYC), summing to 33 s.", "r²SCAN+SOC single point with band energies (4 atoms, 144 k-points, with a search for the band edges over many further k-points): 20 s on 4 vCPUs (AMD EPYC).", "Together these used 4.5 vCPU-minutes."]}}